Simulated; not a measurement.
{"formula": "BaGeS2", "space_group": "P2_1/c", "property": "phonon spectrum", "method": {"name": "harmonic phonons by finite displacements in r²SCAN+rVV10", "program": "Our DFT code for the forces and phonopy 4.13 for the interpolation, with our own scripts for the force constants and sums", "known_error": "In our tests of r²SCAN, 11 of 136 crystals with a measured structure had an imaginary mode, and in 7 crystals whose lowest mode was at 20i to 73i cm⁻¹, VASP's lay within 9 cm⁻¹ of it."}, "notes": ["The LO–TO splitting is from Born charges and ε∞ found by perturbation theory in our DFT code with r²SCAN.", "The optical frequencies at Γ are without the shift of the longitudinal modes.", "The zone's boundary is listed only where a wave doubles the cell.", "A negative frequency is an imaginary one.", "Wavevectors q are in the reciprocal axes of the conventional cell.", "The remaining notes are on the crystal's structure and ground state.", "The gap in r²SCAN+rVV10 is typically 20 to 30% too narrow, by our tests."], "caution": "Some of these results are doubtful; see the notes after them.", "values": {"has_imaginary_modes": null, "highest_frequency_cm-1": 351, "optical_frequencies_at_gamma_cm-1": [9, 14, 30, 45, 58, 61, 62, 76, 76, 81, 86, 86, 90, 92, 100, 110, 111, 118, 118, 136, 142, 178, 180, 182, 182, 204, 204, 207, 207, 219, 224, 226, 230, 237, 239, 252, 254, 261, 262, 277, 299, 314, 316, 322, 328], "highest_longitudinal_frequency_at_gamma_cm-1": 351, "frequencies_at_zone_boundary_cm-1": {"q = (0, 1/2, 0)": [14, 14, 25, 25, 28, 28, 50, 50, 69, 69, 75, 75, 78, 78, 85, 85, 96, 96, 114, 114, 119, 119, 140, 140, 179, 179, 183, 183, 204, 204, 211, 211, 224, 224, 230, 230, 238, 238, 252, 252, 262, 262, 301, 301, 315, 315, 327, 327], "q = (0, 0, 1/2)": [30, 30, 37, 37, 44, 44, 65, 65, 74, 74, 79, 79, 92, 92, 94, 94, 108, 108, 113, 113, 118, 118, 130, 130, 181, 181, 184, 184, 205, 205, 206, 206, 232, 232, 238, 238, 249, 249, 255, 255, 278, 278, 285, 285, 319, 319, 320, 320], "q = (0, 1/2, 1/2)": [30, 30, 41, 41, 52, 52, 59, 59, 73, 73, 78, 78, 91, 91, 95, 95, 107, 107, 110, 110, 123, 123, 128, 128, 183, 183, 183, 183, 206, 206, 206, 206, 235, 235, 235, 235, 250, 250, 256, 256, 278, 278, 284, 284, 320, 320, 320, 320], "q = (1/2, 1/2, 1/2)": [35, 35, 46, 46, 66, 66, 67, 67, 74, 74, 84, 84, 88, 88, 91, 91, 119, 119, 126, 126, 130, 130, 131, 131, 170, 170, 172, 172, 204, 204, 204, 204, 234, 234, 234, 234, 252, 252, 253, 253, 271, 271, 275, 275, 334, 334, 339, 339], "q = (1/2, 0, 0)": [36, 38, 41, 43, 49, 56, 59, 68, 68, 76, 80, 82, 84, 86, 88, 93, 100, 101, 110, 122, 124, 128, 140, 145, 163, 168, 169, 172, 203, 204, 204, 209, 219, 222, 227, 228, 245, 245, 258, 258, 262, 262, 268, 279, 337, 339, 340, 348], "q = (1/2, 1/2, 0)": [37, 37, 46, 46, 50, 50, 61, 61, 77, 77, 78, 78, 81, 81, 92, 92, 101, 101, 116, 116, 125, 125, 143, 143, 165, 165, 170, 170, 204, 204, 207, 207, 221, 221, 228, 228, 245, 245, 257, 257, 263, 263, 275, 275, 338, 338, 344, 344], "q = (1/2, 0, 1/2)": [37, 37, 45, 45, 64, 64, 68, 68, 76, 76, 84, 84, 88, 88, 91, 91, 115, 115, 125, 125, 130, 130, 134, 134, 171, 171, 171, 171, 204, 204, 206, 206, 231, 231, 237, 237, 251, 251, 254, 254, 270, 270, 276, 276, 334, 334, 339, 339]}, "dispersion_cm-1": {"(ζ, 0, 0)": {"ζ = 0": [0, 0, 0, 9, 14, 30, 45, 58, 61, 62, 76, 78, 81, 86, 86, 90, 93, 104, 110, 111, 118, 130, 136, 142, 178, 180, 182, 186, 204, 204, 207, 207, 219, 224, 226, 230, 239, 245, 254, 260, 261, 263, 277, 299, 316, 322, 328, 350], "ζ = 1/24*": [-3, 5, 10, 12, 16, 31, 46, 58, 61, 62, 76, 78, 81, 85, 86, 88, 94, 103, 110, 112, 118, 130, 136, 142, 177, 180, 182, 186, 204, 205, 206, 207, 219, 224, 226, 230, 239, 245, 254, 260, 261, 263, 277, 298, 317, 322, 328, 350], "ζ = 1/4*": [21, 25, 32, 38, 40, 53, 58, 59, 69, 70, 75, 77, 79, 82, 85, 86, 96, 103, 110, 117, 120, 130, 138, 144, 171, 175, 177, 177, 204, 204, 205, 208, 219, 225, 226, 228, 244, 245, 256, 259, 261, 263, 272, 288, 326, 331, 335, 350], "ζ = 1/2": [36, 38, 41, 43, 49, 56, 59, 68, 68, 76, 80, 82, 84, 86, 88, 93, 100, 101, 110, 122, 124, 128, 140, 145, 163, 168, 169, 172, 203, 204, 204, 209, 219, 222, 227, 228, 245, 245, 258, 258, 262, 262, 268, 279, 337, 339, 340, 348]}, "(0, ζ, 0)": {"ζ = 0": [0, 0, 0, 9, 24, 30, 45, 58, 61, 62, 76, 76, 85, 86, 86, 90, 92, 100, 111, 118, 118, 118, 138, 142, 178, 182, 182, 183, 204, 204, 207, 215, 219, 226, 230, 232, 237, 239, 253, 254, 261, 263, 299, 304, 314, 316, 326, 328], "ζ = 1/8*": [-3, 7, 11, 13, 24, 31, 44, 58, 61, 63, 75, 77, 84, 85, 86, 91, 92, 99, 111, 118, 118, 118, 138, 142, 178, 181, 183, 183, 204, 204, 207, 214, 220, 226, 230, 232, 237, 239, 252, 253, 261, 263, 299, 304, 314, 316, 326, 328], "ζ = 1/4*": [4, 15, 17, 19, 23, 35, 40, 57, 63, 66, 73, 78, 81, 82, 85, 90, 93, 98, 112, 117, 118, 119, 138, 141, 178, 181, 183, 183, 204, 205, 208, 213, 221, 226, 229, 231, 238, 239, 252, 253, 262, 263, 299, 303, 315, 316, 326, 328], "ζ = 1/2": [14, 14, 25, 25, 28, 28, 50, 50, 69, 69, 75, 75, 78, 78, 85, 85, 96, 96, 114, 114, 119, 119, 140, 140, 179, 179, 183, 183, 204, 204, 211, 211, 224, 224, 230, 230, 238, 238, 252, 252, 262, 262, 301, 301, 315, 315, 327, 327]}, "(0, 0, ζ)": {"ζ = 0": [0, 0, 0, 9, 14, 30, 45, 58, 61, 62, 76, 81, 81, 86, 86, 90, 94, 100, 110, 111, 118, 120, 136, 142, 178, 180, 182, 182, 204, 207, 207, 212, 219, 224, 226, 235, 239, 242, 254, 261, 263, 277, 299, 304, 315, 316, 322, 328], "ζ = 1/4*": [18, 21, 25, 29, 37, 45, 57, 59, 65, 75, 75, 77, 86, 89, 93, 98, 99, 102, 108, 114, 114, 124, 130, 134, 179, 181, 182, 184, 205, 206, 206, 207, 228, 230, 232, 236, 242, 246, 257, 260, 265, 277, 293, 296, 315, 319, 321, 325], "ζ = 1/2": [30, 30, 37, 37, 44, 44, 65, 65, 74, 74, 79, 79, 92, 92, 94, 94, 108, 108, 113, 113, 118, 118, 130, 130, 181, 181, 184, 184, 205, 205, 206, 206, 232, 232, 238, 238, 249, 249, 255, 255, 278, 278, 285, 285, 319, 319, 320, 320]}}, "density_of_states": {"bin_width_cm-1": 20, "percent_of_modes": [1, 6, 7, 11, 10, 7, 7, 1, 6, 2, 8, 8, 8, 7, 2, 1, 7, 1], "percent_imaginary": "<0.1"}, "mean_frequency_cm-1": null, "zero_point_energy_meV_per_atom": null, "vibrational_entropy_J_per_K_mol_atoms": null, "isochoric_heat_capacity_J_per_K_mol_atoms": null}, "structure": {"cell": {"a": 5.904, "b": 11.855, "c": 6.196, "beta": 98.94}, "sites": [["Ba", "4e", 0.0835, 0.1156, 0.2594], ["Ge", "4e", 0.4335, 0.6381, 0.6931], ["S", "4e", 0.172, 0.124, 0.7716], ["S", "4e", 0.3894, 0.6706, 0.0699]], "relaxed_in": "r²SCAN+rVV10", "starting_structure": "a calculated one from the Open Quantum Materials Database"}, "ground_state": {"method": "r²SCAN+rVV10", "program": "our DFT code", "energy_above_hull_meV_per_atom": 101, "magnetic_order": "none"}, "notes_on_the_results": {"notes": ["The force constants are from frozen waves at 8 distinct wavevectors, on a superlattice that is at least 11 Å across. One more wave was calculated, where the interpolation was imaginary.", "It isn't settled whether any mode is imaginary. The lowest calculated mode is 3i cm⁻¹ at q = (0, 1/6, 0). That mode's stiffness is within the calculation's noise of zero. It has 50% of its kinetic energy on Ba, 27% on Ge and 23% on S.", "The sums over the modes don't count as values, since they need every mode to be real, which is in doubt. With every imaginary mode taken as a real one of the same size, the sums over the zone give a mean frequency of 163 cm⁻¹, a zero-point energy of 30.4 meV per atom, and at 298 K an entropy of 36.7 and a heat capacity of 23.4 J/(K·mol of atoms). The lowest gap in the spectrum runs from 145 to 163 cm⁻¹.", "The dispersion's lines are in the reciprocal axes of the conventional cell, and run from Γ up to the wave that doubles the primitive cell. A point with * is interpolated, which is least sure for the lowest branches, and can make a real mode imaginary. At ζ = 0 the longitudinal modes have their shift for that direction. A mode with * that lies below the lowest calculated one may be the interpolation's own error. Here the interpolation may well make the lowest modes too soft."]}, "run_times": {"this_property": ["Our DFT code, r²SCAN+rVV10 single point, 122 runs: from 9 s (16 atoms, 64 k-points) to 6.8 min (96 atoms, 24 k-points) on 16 vCPUs, summing to 79 min.", "Our DFT code, r²SCAN DFPT permittivity and Born charges with their ground state (16 atoms, 40 k-points, further k-points of its own for the field's response): 48 s on 16 vCPUs (AMD EPYC).", "phonopy, phonon spectrum and thermal properties from given force constants (16 atoms): 3 s on 4 vCPUs (AMD EPYC).", "phonopy, phonon density of states from given force constants (16 atoms): 2 s on 4 vCPUs (AMD EPYC).", "phonopy, phonon dispersion from given force constants (16 atoms): 1 s on 4 vCPUs (AMD EPYC).", "Together these used 21 vCPU-hours."]}}